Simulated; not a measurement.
{"formula": "C16H14O4S2", "space_group": "P-1", "property": "electric field gradients and quadrupole couplings", "method": {"name": "r²SCAN+rVV10", "program": "dft", "known_error": "In our tests on 74 crystals, 83 quadrupole couplings of various elements lay typically 10% from the measured ones, and within 25% four times in five, though small ones can be far off."}, "notes": ["The gradients are for atoms at rest. Vzz is the tensor's principal value of largest size. A coupling is the size of eQVzz/h, for the isotope's tabulated quadrupole moment Q (Stone, IAEA, INDC(NDS)-0833, 2021). A site's number counts its element's sites in the structure's order.", "Our tests had no ²H. Where water or a CH₃, NH₃ or NH₄ group turns, a measured coupling is an average, and can be far smaller.", "The remaining notes are on the crystal's structure and ground state.", "In a crystal of molecules, the gap in r²SCAN+rVV10 was typically 35 to 45% narrower than by G₀W₀ in our tests."], "caution": "Some of these results are doubtful; see the notes after them.", "structure": {"cell": {"a": 5.995, "b": 7.199, "c": 17.572, "alpha": 83.83, "beta": 85.39, "gamma": 74.91}, "sites": [["C", "2i", -0.007, 0.0398, 0.3972], ["C", "2i", 0.0314, 0.7612, 0.6166], ["C", "2i", 0.1194, 0.3339, 0.4191], ["C", "2i", 0.0876, 0.6586, 0.1908], ["C", "2i", 0.1464, 0.0483, 0.6372], ["C", "2i", 0.1988, 0.6524, 0.6658], ["C", "2i", 0.2202, 0.2632, 0.0738], ["C", "2i", 0.2921, 0.3117, -0.0008], ["C", "2i", 0.3153, 0.9373, 0.6853], ["C", "2i", 0.3116, 0.8334, 0.9705], ["C", "2i", 0.3417, 0.7387, 0.7002], ["C", "2i", 0.3818, 0.884, 0.8959], ["C", "2i", 0.3836, 0.1638, 0.1262], ["C", "2i", 0.42, 0.2846, 0.5032], ["C", "2i", 0.4021, 0.6776, 0.1033], ["C", "2i", 0.4728, 0.7358, 0.0236], ["H", "2i", 0.0959, 0.3273, 0.8138], ["H", "2i", 0.0376, 0.3008, 0.0918], ["H", "2i", 0.1214, 0.2033, 0.6266], ["H", "2i", 0.1213, 0.953, 0.4351], ["H", "2i", 0.1295, 0.8692, 0.988], ["H", "2i", 0.167, 0.3852, 0.9577], ["H", "2i", 0.1158, 0.7502, 0.2328], ["H", "2i", 0.1772, 0.5092, 0.2071], ["H", "2i", 0.2158, 0.4985, 0.6777], ["H", "2i", 0.2553, 0.961, 0.8552], ["H", "2i", 0.3185, 0.3968, 0.5379], ["H", "2i", 0.4685, 0.6521, 0.7388], ["H", "2i", 0.5343, 0.3437, 0.4618], ["H", "2i", 0.4819, 0.8367, 0.4609], ["O", "2i", 0.1112, 0.5054, 0.4097], ["O", "2i", 0.1711, 0.7204, 0.1157], ["O", "2i", 0.269, 0.2068, 0.464], ["O", "2i", 0.4639, 0.4021, 0.8478], ["S", "2i", 0.2668, 0.1127, 0.2194], ["S", "2i", 0.4746, 0.0755, 0.7246]], "relaxed_in": "r²SCAN+rVV10", "starting_structure": "a measured one from the Crystallography Open Database"}, "values": {"sites": {"C1": {"Vzz_1e21_V_per_m2": 3.43, "asymmetry": 0.09}, "C2": {"Vzz_1e21_V_per_m2": 1.85, "asymmetry": 0.77}, "C3": {"Vzz_1e21_V_per_m2": -3.35, "asymmetry": 0.91}, "C4": {"Vzz_1e21_V_per_m2": 5.06, "asymmetry": 0.08}, "C5": {"Vzz_1e21_V_per_m2": 2.66, "asymmetry": 0.28}, "C6": {"Vzz_1e21_V_per_m2": 3.25, "asymmetry": 0.04}, "C7": {"Vzz_1e21_V_per_m2": 2.27, "asymmetry": 0.23}, "C8": {"Vzz_1e21_V_per_m2": 3.31, "asymmetry": 0.03}, "C9": {"Vzz_1e21_V_per_m2": -2.86, "asymmetry": 0.44}, "C10": {"Vzz_1e21_V_per_m2": 3.34, "asymmetry": 0.04}, "C11": {"Vzz_1e21_V_per_m2": 2.56, "asymmetry": 0.33}, "C12": {"Vzz_1e21_V_per_m2": 2.43, "asymmetry": 0.24}, "C13": {"Vzz_1e21_V_per_m2": -2.74, "asymmetry": 0.46}, "C14": {"Vzz_1e21_V_per_m2": 4.93, "asymmetry": 0.04}, "C15": {"Vzz_1e21_V_per_m2": -3.36, "asymmetry": 0.9}, "C16": {"Vzz_1e21_V_per_m2": 1.91, "asymmetry": 0.75}, "H1": {"Vzz_1e21_V_per_m2": 2.69, "asymmetry": 0.1, "isotope": "2H", "quadrupole_coupling_size_MHz": 0.186, "highest_NQR_line_MHz": 0.144}, "H2": {"Vzz_1e21_V_per_m2": 2.81, "asymmetry": 0.08, "isotope": "2H", "quadrupole_coupling_size_MHz": 0.194, "highest_NQR_line_MHz": 0.15}, "H3": {"Vzz_1e21_V_per_m2": 2.74, "asymmetry": 0.07, "isotope": "2H", "quadrupole_coupling_size_MHz": 0.19, "highest_NQR_line_MHz": 0.146}, "H4": {"Vzz_1e21_V_per_m2": 2.92, "asymmetry": 0.04, "isotope": "2H", "quadrupole_coupling_size_MHz": 0.202, "highest_NQR_line_MHz": 0.153}, "H5": {"Vzz_1e21_V_per_m2": 2.89, "asymmetry": 0.04, "isotope": "2H", "quadrupole_coupling_size_MHz": 0.2, "highest_NQR_line_MHz": 0.152}, "H6": {"Vzz_1e21_V_per_m2": 2.86, "asymmetry": 0.04, "isotope": "2H", "quadrupole_coupling_size_MHz": 0.198, "highest_NQR_line_MHz": 0.15}, "H7": {"Vzz_1e21_V_per_m2": 2.72, "asymmetry": 0.09, "isotope": "2H", "quadrupole_coupling_size_MHz": 0.188, "highest_NQR_line_MHz": 0.145}, "H8": {"Vzz_1e21_V_per_m2": 2.75, "asymmetry": 0.09, "isotope": "2H", "quadrupole_coupling_size_MHz": 0.19, "highest_NQR_line_MHz": 0.147}, "H9": {"Vzz_1e21_V_per_m2": 2.88, "asymmetry": 0.04, "isotope": "2H", "quadrupole_coupling_size_MHz": 0.199, "highest_NQR_line_MHz": 0.151}, "H10": {"Vzz_1e21_V_per_m2": 2.86, "asymmetry": 0.07, "isotope": "2H", "quadrupole_coupling_size_MHz": 0.197, "highest_NQR_line_MHz": 0.152}, "H11": {"Vzz_1e21_V_per_m2": 2.75, "asymmetry": 0.08, "isotope": "2H", "quadrupole_coupling_size_MHz": 0.19, "highest_NQR_line_MHz": 0.147}, "H12": {"Vzz_1e21_V_per_m2": 2.83, "asymmetry": 0.07, "isotope": "2H", "quadrupole_coupling_size_MHz": 0.195, "highest_NQR_line_MHz": 0.15}, "H13": {"Vzz_1e21_V_per_m2": 2.77, "asymmetry": 0.09, "isotope": "2H", "quadrupole_coupling_size_MHz": 0.191, "highest_NQR_line_MHz": 0.148}, "H14": {"Vzz_1e21_V_per_m2": 2.78, "asymmetry": 0.09, "isotope": "2H", "quadrupole_coupling_size_MHz": 0.192, "highest_NQR_line_MHz": 0.148}, "O1": {"Vzz_1e21_V_per_m2": -14.4, "asymmetry": 0.06, "Vzz_axis": "at 89° to its shortest bond (to C)", "isotope": "17O", "quadrupole_coupling_size_MHz": 8.94, "highest_NQR_line_MHz": 2.68}, "O2": {"Vzz_1e21_V_per_m2": 15.7, "asymmetry": 0.38, "Vzz_axis": "at 34° to its shortest bond (to C)", "isotope": "17O", "quadrupole_coupling_size_MHz": 9.72, "highest_NQR_line_MHz": 2.84}, "O3": {"Vzz_1e21_V_per_m2": 15.7, "asymmetry": 0.36, "Vzz_axis": "at 34° to its shortest bond (to C)", "isotope": "17O", "quadrupole_coupling_size_MHz": 9.74, "highest_NQR_line_MHz": 2.85}, "O4": {"Vzz_1e21_V_per_m2": -14.6, "asymmetry": 0.02, "Vzz_axis": "at 89° to its shortest bond (to C)", "isotope": "17O", "quadrupole_coupling_size_MHz": 9.05, "highest_NQR_line_MHz": 2.72}, "S1": {"Vzz_1e21_V_per_m2": -24.6, "asymmetry": 0.81, "isotope": "33S", "quadrupole_coupling_size_MHz": 41.2, "highest_NQR_line_MHz": 22.8}, "S2": {"Vzz_1e21_V_per_m2": -24.9, "asymmetry": 0.81, "isotope": "33S", "quadrupole_coupling_size_MHz": 41.8, "highest_NQR_line_MHz": 23.0}}}, "ground_state": {"method": "r²SCAN+rVV10", "program": "dft", "energy_above_hull_meV_per_atom": 192, "magnetic_order": "none"}, "notes_on_the_results": {"notes": ["By Löwdin's projections, O2's p orbital along the axis of Vzz holds 1.27 electrons, and the two across it 1.71 each on average; O3's p orbital along the axis of Vzz holds 1.27 electrons, and the two across it 1.71 each on average; O4's p orbital along the axis of Vzz holds 1.81 electrons, and the two across it 1.48 each on average. These counts move charge from anions to cations, so they compare only between sites with like neighbours, and to about 0.03 electron. In our tests such counts followed large changes of a gradient, but not always those of about 10%.", "Where the asymmetry is near 1, Vzz's sign and axis say little.", "The remaining notes are on the crystal's structure and ground state.", "The crystal's relaxation moved far from the starting structure.", "Its volume ends 6% smaller and its cell's b ends 6% shorter than in the measured structure from which it began. The calculation leaves out thermal and zero-point expansion."]}, "run_times": {"this_property": ["r²SCAN+rVV10 single point with electric field gradients (72 atoms, 60 k-points): 21 s on 16 vCPUs (AMD EPYC).", "r²SCAN+rVV10 single point (72 atoms, 60 k-points): 95 s on 16 vCPUs (Intel Xeon).", "Together these used 31 vCPU-minutes."]}}